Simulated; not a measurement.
{"reaction": "In(iPrCp) → In + iPrCp", "what": "Loss of iPrCp from (isopropylcyclopentadienyl)indium as a radical, in the gas", "ligands": {"iPrCp": "isopropylcyclopentadienyl"}, "about": "Each species is calculated as one uncharged molecule in vacuum, in its lowest form found, whatever its form in a real solid, liquid or vapour. Molecules are chosen to fill series, and some have never been made.", "series": ["Loss of iPrCp from M(iPrCp) as a radical, in the gas", "Loss of X from InX as a radical, in the gas"], "method": {"program": "The DFT code, in Gaussian basis sets, with all electrons and scalar relativity (X2C).", "structures": "Shapes, conformers and spins were searched with the learned potential OrbMol-v2. The lowest few of each spin were then relaxed in PBE0-D3(BJ), which also gave the harmonic vibrations. That used x2c-TZVPPall on C and H, and the energies' basis on other atoms.", "energies": "Single points on those structures, each with a search for lower electronic states, in x2c-TZVPPall (quadruple zeta from K on) with added diffuse functions, and with no counterpoise correction. Open shells are unrestricted, and so is a singlet where that lowers it. Each species has the spin that is lowest in ωB97M-V, which is the main method. ωB97M(2) is a double hybrid.", "CCSD(T)": "On restricted Hartree–Fock orbitals, in x2c-TZVPPall, plus MP2's change on going to x2c-QZVPPall with added diffuse functions. Hf to Hg instead have cc-pwCVTZ-PP and cc-pwCVQZ-PP, with core potentials. The valence is correlated, with any shells just under it, and the rest is frozen. It isn't extrapolated to a complete basis.", "thermal_terms": "An ideal gas at 1 bar, of rigid rotors with PBE0-D3(BJ)'s unscaled harmonic vibrations. The entropy of modes under about 100 cm⁻¹ is damped by Grimme's formula. Only one conformer counts, so entropies and free energies of floppy molecules are rough. All the methods share these terms, and the spin–orbit shift.", "charges_and_bond_orders": "Intrinsic charges and spin populations come from the DFT code's own form of intrinsic atomic orbitals, and bond orders are Wiberg–Mayer indices in similar orbitals.", "spin_orbit_coupling": "Only degenerate radicals' first-order lowering is counted, from their PBE0 orbitals, or for a free atom from the DFT code's built-in PBE atom."}, "check_against_measurements": "This reaction counts as unchecked, as the check had too few cases like it. On 36 measured main-group bond enthalpies (nearly all to H, halogens or alkyls, and none of them to Ga or In), ωB97M-V is off by a mean of 10 kJ/mol (3.1%), and passes the marks that were set beforehand.", "check_of_the_search": "Of 139 random reactions that were searched again, with 2.5 times the effort and other random starts, 0 of 263 species and 2 of 32 saddles came out over 4 kJ/mol lower. The largest fall in a barrier was 41 kJ/mol (13%). The reaction enthalpies moved by a mean of 0.1 kJ/mol (0.04%). That leaves out 1 whose repeat hadn't ended.", "doubts": ["In has a degenerate ground state, whose spin–orbit lowering (about 19 kJ/mol to first order) is treated only roughly, and may be missed in part or wholly. Every method shares that error."], "products_less_reactants": {"enthalpy_at_298_K_kJ_per_mol": {"ωB97M-V": 297.4, "PBE0-D3(BJ)": 292.5, "r²SCAN-D4": 290.9, "ωB97M(2)": 313.0, "CCSD(T)": 306.2}, "agreement": "The 5 values agree on its sign. They span 22 kJ/mol, or 7% of ωB97M-V's.", "its_parts_kJ_per_mol": {"ωB97M-V electronic energy": 321.9, "spin–orbit shift": -18.9, "PBE0-D3(BJ) zero-point energy": -8.1, "heating to 298 K": 2.4}, "PBE0-D3(BJ)_entropy_at_298_K_J_per_mol_K": 136, "ωB97M-V_Gibbs_energy_at_1_bar_kJ_per_mol": {"298 K": 257, "500 K": 229, "700 K": 200}, "D3(BJ)_dispersion's_part_of_PBE0's_value_kJ_per_mol": 8.7}, "the_broken_bond_in_PBE0-D3(BJ)": {"ligand": "iPrCp", "binds": "by 5 of its 5 possible donor atoms", "distances_Å": {"In–C": [2.601, 2.603, 2.608, 2.61, 2.628]}, "sum_of_those_bonds'_orders": 1.15, "ligand's_intrinsic_charge_e": -0.35, "ligand's_Bader_charge_e": -0.53, "electronic_energy_to_part_the_unrelaxed_fragments_kJ_per_mol": 336, "their_relaxation_afterwards_kJ_per_mol": {"the rest": 0, "the ligand": -20}}, "ceilings_on_the_rate": {"method": "A rough ceiling, as no path was searched: the equilibrium constant, times the rate at which the two products would rejoin if every collision of hard spheres 5 Å across did so, and at most kT/h. A barrier to rejoining, a change of spin or the need to line up makes the real rate lower, perhaps by powers of ten. It's the forward rate alone, in the high-pressure limit, so a small molecule at a reactor's pressure can be far slower, and a surface far faster. The rates aren't checked against measurements, and an error of 10 kJ/mol changes one 8-fold at 300 °C. The methods share their entropies, whose error can be tenfold too, and isn't in the spread.", "200 °C": {"log10_of_the_rate_per_s": {"ωB97M-V": -15.9, "PBE0-D3(BJ)": -15.4, "r²SCAN-D4": -15.2, "ωB97M(2)": -17.7, "CCSD(T)": -16.9}, "spread_across_methods_in_powers_of_ten": 2.4, "in_ωB97M-V": {"set_by": "the products' parting", "ΔH_kJ_per_mol": 298, "log10_of_the_prefactor_of_exp(−ΔH/RT)_per_s": 16.9}}, "300 °C": {"log10_of_the_rate_per_s": {"ωB97M-V": -10.2, "PBE0-D3(BJ)": -9.8, "r²SCAN-D4": -9.6, "ωB97M(2)": -11.6, "CCSD(T)": -11.0}, "spread_across_methods_in_powers_of_ten": 2.0, "in_ωB97M-V": {"set_by": "the products' parting", "ΔH_kJ_per_mol": 298, "log10_of_the_prefactor_of_exp(−ΔH/RT)_per_s": 16.9}}, "400 °C": {"log10_of_the_rate_per_s": {"ωB97M-V": -6.2, "PBE0-D3(BJ)": -5.8, "r²SCAN-D4": -5.7, "ωB97M(2)": -7.4, "CCSD(T)": -6.9}, "spread_across_methods_in_powers_of_ten": 1.7, "in_ωB97M-V": {"set_by": "the products' parting", "ΔH_kJ_per_mol": 298, "log10_of_the_prefactor_of_exp(−ΔH/RT)_per_s": 16.9}}}, "species": [{"species": "In(iPrCp)", "name": "(isopropylcyclopentadienyl)indium", "formula": "C8H11In", "spin": "singlet", "spins_tried": ["singlet", "triplet"], "starts_relaxed": {"by the learned potential": 38, "by DFT, until clearly higher": 3}, "in_PBE0-D3(BJ)": {"bonds_to_the_centre": [{"ligand": "iPrCp", "count": 1, "binds": "by 5 of its 5 possible donor atoms", "distances_Å": {"In–C": [2.601, 2.603, 2.608, 2.61, 2.628]}, "sum_of_those_bonds'_orders": 1.15, "ligand's_intrinsic_charge_e": -0.35}], "centre's_charge_e": {"intrinsic": 0.34, "Bader": 0.53}, "dipole_moment_D": 0.72, "highest_filled_level_eV": -6.31, "orbital_gap_eV": 5.67, "zero_point_energy_kJ_per_mol": 439.1, "entropy_at_298_K_J_per_mol_K": 414, "strongest_harmonic_infrared_bands_[cm⁻¹,km/mol]": [[229, 27], [787, 116], [848, 34], [3038, 41], [3118, 93]], "atoms_Å": "In 0.000 0.000 0.000; C -0.530 1.051 -2.329; C -1.287 -0.144 -2.286; C -2.782 -0.233 -2.381; C -3.365 -1.356 -1.535; C -3.210 -0.385 -3.841; C -0.365 -1.219 -2.277; C 0.946 -0.688 -2.323; C 0.844 0.718 -2.355; H -0.942 2.050 -2.369; H -3.189 0.716 -2.014; H -4.454 -1.378 -1.618; H -3.107 -1.238 -0.480; H -2.992 -2.329 -1.863; H -2.832 -1.324 -4.253; H -4.299 -0.389 -3.930; H -2.817 0.428 -4.452; H -0.616 -2.269 -2.270; H 1.861 -1.261 -2.346; H 1.668 1.415 -2.405"}}, {"species": "In", "name": "indium atom", "formula": "In", "spin": "doublet", "⟨S²⟩_in_ωB97M-V": 0.753, "spins_tried": ["doublet", "quartet"], "in_PBE0-D3(BJ)": {"centre's_intrinsic_spin_population": 1.0, "dipole_moment_D": 0.0, "highest_filled_level_eV": -3.6, "orbital_gap_eV": 1.68, "zero_point_energy_kJ_per_mol": 0.0, "entropy_at_298_K_J_per_mol_K": 174, "atoms_Å": "In 0.000 0.000 0.000"}}, {"species": "iPrCp", "name": "isopropylcyclopentadienyl radical", "formula": "C8H11", "smiles": "CC(C)C1=CC=C[CH]1", "spin": "doublet", "⟨S²⟩_in_ωB97M-V": 0.766}], "run_times": ["search over shapes, conformers and spins, with the learned potential OrbMol-v2, 2 runs (19 to 20 atoms): 40 to 84 s each on 4 vCPUs (AMD EPYC).", "PBE0-D3(BJ) relaxations and vibrations, in the DFT code, 2 runs (19 to 20 atoms): 66 to 529 s each on 8 vCPUs (AMD EPYC).", "single points in four functionals, with PBE0's charges and bond orders, in the DFT code, 2 runs (19 to 20 atoms): 61 to 163 s each on 8 vCPUs (AMD EPYC).", "PBE0-D3(BJ) relaxations and vibrations, in the DFT code (1 atoms): 20 s on 4 vCPUs (AMD EPYC).", "single points in four functionals, with PBE0's charges and bond orders, in the DFT code (1 atoms): 30 s on 4 vCPUs (AMD EPYC).", "PBE0 single points without and with spin–orbit coupling, in the DFT code (20 atoms): 18 s on 8 vCPUs (AMD EPYC).", "CCSD(T) in a triple-zeta basis, and MP2 in a quadruple-zeta one, in the DFT code, 2 runs (19 to 20 atoms): 361 to 523 s each on 32 vCPUs (AMD EPYC).", "PBE0 single points without and with spin–orbit coupling, in the DFT code, 2 runs (1 to 19 atoms): 10 to 45 s each on 4 vCPUs (AMD EPYC).", "CCSD(T) in a triple-zeta basis, and MP2 in a quadruple-zeta one, in the DFT code (1 atoms): 14 s on 4 vCPUs (AMD EPYC).", "CCSD(T) in a triple-zeta basis, and MP2 in a quadruple-zeta one, in the DFT code, in which at least one calculation stopped for want of memory (19 atoms): 153 s on 16 vCPUs (AMD EPYC).", "PBE0-D3(BJ) single points of the two unrelaxed fragments, in the DFT code (19 atoms): 18 s on 8 vCPUs (AMD EPYC)."]}